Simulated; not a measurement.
{"series": "Guests on In's site in InP (F-43m)", "what_changes": "the guest", "about": "These values are gathered from the members' own records, and the series may have further members that aren't given here. A pair of members is compared in the methods that have both. The methods disagree on it if two put it in opposite orders, each by more than any stated margin, and it's otherwise too close to tell if one is within that margin. Signs are counted likewise. A percentage is null where the mean size is within the margin. Agreement between methods doesn't show that they're right.", "quantities": [{"quantity": "the donor level, at which it stops being positive, in eV below the conduction-band bottom", "methods_and_checks": ["Each member is one guest atom in a supercell at one k-point, corrected for the cell's size, and usually by a larger cell in r²SCAN, which in narrow gaps has four. With VASP its structures were searched for in PBEsol and relaxed in r²SCAN, with rVV10 where that is named. The hybrids HSE06 and DD-RSH-CAM, in our DFT code, start mainly from those and from each other's, and r²SCAN's levels are set against HSE06's band edges, so the three aren't independent. Spin–orbit coupling is left out. Where an element has several sites, members may be on different ones. A value that isn't settled is left out, and the members' own records have further doubts. On 104 measured levels r²SCAN was 14% of the gap off on average, which passed our mark. It missed on 3d metals on a site and in Ge. On 105 measured levels HSE06 was 13% of the gap off on average, which passed our mark. It missed on 3d metals on a site, on interstitials and in Ge. On 98 measured levels DD-RSH-CAM was 16% of the gap off on average, which passed our mark. It missed on 3d metals on a site, on interstitials, in Ge, on single acceptors, on interstitial hydrogen and on 3d metals. The tests of the method as it's run here weren't blind: the calculation, and our rules for which values count, were refined after results on those cases had been seen, though nothing was fitted to them. In earlier blind tests against measurement, all three passed our mark on hydrogen and missed it on single donors, and r²SCAN passed it on 3d metals and missed it on single acceptors. A level in the gap is never negative, so the tally of signs says nothing here."], "members": [{"member": "Li", "note": "None is counted, though there may be one, in each method."}, {"member": "Be", "note": "None was found in each method."}, {"member": "B", "note": "None was found in each method."}, {"member": "C", "r²SCAN+rVV10": 0.54, "HSE06": 0.39, "DD-RSH-CAM": 0.38}, {"member": "Na", "note": "None is counted, though there may be one, in each method. It was also given starting structures that our other runs suggested, which other members may have lacked."}, {"member": "Mg", "note": "None was found in each method."}, {"member": "Al", "note": "None was found in each method."}, {"member": "Si", "note": "A hydrogen-like model gives it in each method.", "r²SCAN+rVV10": 0.01, "HSE06": 0.0, "DD-RSH-CAM": 0.0}, {"member": "K", "note": "None is counted, though there may be one, in each method."}, {"member": "Ca", "note": "None was found in each method."}, {"member": "Sc", "note": "None was found in each method."}, {"member": "Ti", "r²SCAN+rVV10": 0.54, "HSE06": 0.85, "DD-RSH-CAM": 1.01}, {"member": "V", "note": "None was found in HSE06 and DD-RSH-CAM.", "r²SCAN+rVV10": 1.35}, {"member": "Cr", "note": "It isn't settled in DD-RSH-CAM.", "r²SCAN+rVV10": 0.92, "HSE06": 1.19}, {"member": "Mn", "note": "None was found in HSE06 and DD-RSH-CAM. None is counted, though there may be one, in r²SCAN+rVV10."}, {"member": "Fe", "note": "None was found in each method."}, {"member": "Co", "note": "It is (+2/0) in r²SCAN+rVV10. None was found in HSE06. None is counted, though there may be one, in DD-RSH-CAM.", "r²SCAN+rVV10": 1.4}, {"member": "Ni", "note": "None was found in r²SCAN+rVV10 and HSE06. None is counted, though there may be one, in DD-RSH-CAM."}, {"member": "Cu", "note": "None was found in r²SCAN+rVV10 and HSE06. None is counted, though there may be one, in DD-RSH-CAM."}, {"member": "Zn", "note": "None was found in each method."}, {"member": "Ga", "note": "None was found in each method."}, {"member": "Ge", "note": "A hydrogen-like model gives it in each method.", "r²SCAN+rVV10": 0.01, "HSE06": 0.0, "DD-RSH-CAM": 0.0}, {"member": "As", "r²SCAN+rVV10": 0.57, "HSE06": 0.51, "DD-RSH-CAM": 0.48}, {"member": "Sr", "note": "It isn't settled in r²SCAN+rVV10.", "HSE06": 1.21, "DD-RSH-CAM": 1.15}, {"member": "Y", "note": "None was found in each method."}, {"member": "Zr", "note": "It rests on a trapped carrier's orbital in r²SCAN+rVV10.", "r²SCAN+rVV10": 0.05, "HSE06": 0.05, "DD-RSH-CAM": 0.01}, {"member": "Nb", "r²SCAN+rVV10": 0.76, "HSE06": 0.81, "DD-RSH-CAM": 0.83}, {"member": "Mo", "r²SCAN+rVV10": 0.36, "HSE06": 0.41, "DD-RSH-CAM": 0.44}, {"member": "Ru", "note": "It was also given starting structures that our other runs suggested, which other members may have lacked.", "r²SCAN+rVV10": 0.53, "HSE06": 0.58, "DD-RSH-CAM": 0.61}, {"member": "Rh", "note": "It is (+1/−1) in DD-RSH-CAM. It was also given starting structures that our other runs suggested, which other members may have lacked.", "r²SCAN+rVV10": 0.75, "HSE06": 0.86, "DD-RSH-CAM": 0.9}, {"member": "Pd", "note": "It was also given starting structures that our other runs suggested, which other members may have lacked.", "r²SCAN+rVV10": 1.07, "HSE06": 1.32, "DD-RSH-CAM": 1.34}, {"member": "Ag", "note": "None was found in HSE06 and DD-RSH-CAM. None is counted, though there may be one, in r²SCAN+rVV10."}, {"member": "Cd", "note": "None was found in each method. It was also given starting structures that our other runs suggested, which other members may have lacked."}, {"member": "Sn", "note": "A hydrogen-like model gives it in each method.", "r²SCAN+rVV10": 0.01, "HSE06": 0.0, "DD-RSH-CAM": 0.0}, {"member": "Sb", "r²SCAN+rVV10": 0.27, "HSE06": 0.22, "DD-RSH-CAM": 0.21}, {"member": "Ba", "r²SCAN+rVV10": 0.97, "HSE06": 0.94, "DD-RSH-CAM": 0.87}, {"member": "Ce", "note": "None was found in HSE06 and DD-RSH-CAM.", "r²SCAN+rVV10": 1.16}, {"member": "Gd", "note": "None was found in each method. Its 4f electrons are held in the core."}, {"member": "Er", "note": "None was found in each method. Its 4f electrons are held in the core."}, {"member": "Hf", "note": "A hydrogen-like model gives it in each method.", "r²SCAN+rVV10": 0.01, "HSE06": 0.0, "DD-RSH-CAM": 0.0}, {"member": "Ta", "r²SCAN+rVV10": 0.5, "HSE06": 0.5, "DD-RSH-CAM": 0.51}, {"member": "W", "r²SCAN+rVV10": 0.27, "HSE06": 0.26, "DD-RSH-CAM": 0.22}, {"member": "Re", "r²SCAN+rVV10": 0.87, "HSE06": 0.9, "DD-RSH-CAM": 0.89}, {"member": "Ir", "r²SCAN+rVV10": 0.64, "HSE06": 0.7, "DD-RSH-CAM": 0.69}, {"member": "Pt", "r²SCAN+rVV10": 0.96, "HSE06": 1.04, "DD-RSH-CAM": 1.02}, {"member": "Au", "note": "None is counted, though there may be one, in each method."}, {"member": "Bi", "r²SCAN+rVV10": 0.65, "HSE06": 0.62, "DD-RSH-CAM": 0.58}], "agreement": {"margin": 0.05, "all methods": {"on_each_member's_sign": {"agree": 18, "disagree": 0, "too_close_to_tell": 5}, "on_each_pair's_order": {"agree": 211, "disagree": 7, "too_close_to_tell": 34}}, "HSE06 against r²SCAN+rVV10": {"on_each_member's_sign": {"agree": 17, "disagree": 0, "too_close_to_tell": 5}, "on_each_pair's_order": {"agree": 195, "disagree": 2, "too_close_to_tell": 34}, "mean_difference": 0.0405, "mean_absolute_difference_as_percent_of_the_mean_size": 14.5, "mean_absolute_difference_in_changes_between_members_as_percent_of_their_mean_size": 28.6}, "DD-RSH-CAM against r²SCAN+rVV10": {"on_each_member's_sign": {"agree": 16, "disagree": 0, "too_close_to_tell": 5}, "on_each_pair's_order": {"agree": 172, "disagree": 7, "too_close_to_tell": 31}, "mean_difference": 0.031, "mean_absolute_difference_as_percent_of_the_mean_size": 18.1, "mean_absolute_difference_in_changes_between_members_as_percent_of_their_mean_size": 35.0}}}, {"quantity": "the acceptor level, at which it turns negative, in eV above the valence-band top", "methods_and_checks": ["Each member is one guest atom in a supercell at one k-point, corrected for the cell's size, and usually by a larger cell in r²SCAN, which in narrow gaps has four. With VASP its structures were searched for in PBEsol and relaxed in r²SCAN, with rVV10 where that is named. The hybrids HSE06 and DD-RSH-CAM, in our DFT code, start mainly from those and from each other's, and r²SCAN's levels are set against HSE06's band edges, so the three aren't independent. Spin–orbit coupling is left out. Where an element has several sites, members may be on different ones. A value that isn't settled is left out, and the members' own records have further doubts. On 104 measured levels r²SCAN was 14% of the gap off on average, which passed our mark. It missed on 3d metals on a site and in Ge. On 105 measured levels HSE06 was 13% of the gap off on average, which passed our mark. It missed on 3d metals on a site, on interstitials and in Ge. On 98 measured levels DD-RSH-CAM was 16% of the gap off on average, which passed our mark. It missed on 3d metals on a site, on interstitials, in Ge, on single acceptors, on interstitial hydrogen and on 3d metals. The tests of the method as it's run here weren't blind: the calculation, and our rules for which values count, were refined after results on those cases had been seen, though nothing was fitted to them. In earlier blind tests against measurement, all three passed our mark on hydrogen and missed it on single donors, and r²SCAN passed it on 3d metals and missed it on single acceptors. A level in the gap is never negative, so the tally of signs says nothing here."], "members": [{"member": "Li", "note": "A hydrogen-like model gives it in r²SCAN+rVV10. It isn't settled in HSE06 and DD-RSH-CAM.", "r²SCAN+rVV10": 0.04}, {"member": "Be", "note": "A hydrogen-like model gives it in each method.", "r²SCAN+rVV10": 0.04, "HSE06": 0.04, "DD-RSH-CAM": 0.04}, {"member": "B", "note": "None was found in each method."}, {"member": "C", "r²SCAN+rVV10": 1.25, "HSE06": 1.32, "DD-RSH-CAM": 1.37}, {"member": "Na", "note": "It isn't settled in r²SCAN+rVV10. It was also given starting structures that our other runs suggested, which other members may have lacked.", "HSE06": 0.31, "DD-RSH-CAM": 0.36}, {"member": "Mg", "note": "A hydrogen-like model gives it in each method.", "r²SCAN+rVV10": 0.04, "HSE06": 0.04, "DD-RSH-CAM": 0.04}, {"member": "Al", "note": "None was found in each method."}, {"member": "Si", "note": "None was found in each method."}, {"member": "K", "note": "It isn't settled in r²SCAN+rVV10.", "HSE06": 0.7, "DD-RSH-CAM": 0.8}, {"member": "Ca", "note": "It is probably shallower than is given in r²SCAN+rVV10. A spread carrier makes it less sure in HSE06 and DD-RSH-CAM.", "r²SCAN+rVV10": 0.09, "HSE06": 0.12, "DD-RSH-CAM": 0.23}, {"member": "Sc", "note": "None was found in each method."}, {"member": "Ti", "note": "None was found in each method."}, {"member": "V", "note": "None was found in r²SCAN+rVV10 and HSE06.", "DD-RSH-CAM": 1.44}, {"member": "Cr", "r²SCAN+rVV10": 1.03, "HSE06": 0.79, "DD-RSH-CAM": 0.58}, {"member": "Mn", "note": "A spread carrier makes it less sure in HSE06 and DD-RSH-CAM.", "r²SCAN+rVV10": 0.26, "HSE06": 0.23, "DD-RSH-CAM": 0.25}, {"member": "Fe", "r²SCAN+rVV10": 0.92, "HSE06": 0.58, "DD-RSH-CAM": 0.68}, {"member": "Co", "note": "A spread carrier makes it less sure in HSE06. It isn't settled in DD-RSH-CAM.", "r²SCAN+rVV10": 0.19, "HSE06": 0.15}, {"member": "Ni", "note": "A spread carrier makes it less sure in HSE06. It isn't settled in DD-RSH-CAM.", "r²SCAN+rVV10": 0.61, "HSE06": 0.34}, {"member": "Cu", "note": "It is probably shallower than is given in r²SCAN+rVV10. It isn't settled in DD-RSH-CAM.", "r²SCAN+rVV10": 0.16, "HSE06": 0.24}, {"member": "Zn", "note": "A hydrogen-like model gives it in each method.", "r²SCAN+rVV10": 0.04, "HSE06": 0.04, "DD-RSH-CAM": 0.04}, {"member": "Ga", "note": "None was found in each method."}, {"member": "Ge", "note": "None was found in each method."}, {"member": "As", "note": "None was found in each method."}, {"member": "Sr", "note": "It rests on a trapped carrier's orbital in r²SCAN+rVV10.", "r²SCAN+rVV10": 0.47, "HSE06": 0.22, "DD-RSH-CAM": 0.36}, {"member": "Y", "note": "None was found in each method."}, {"member": "Zr", "note": "None is counted, though there may be one, in each method."}, {"member": "Nb", "note": "None was found in each method."}, {"member": "Mo", "note": "None was found in HSE06 and DD-RSH-CAM.", "r²SCAN+rVV10": 1.41}, {"member": "Ru", "note": "It was also given starting structures that our other runs suggested, which other members may have lacked.", "r²SCAN+rVV10": 1.28, "HSE06": 1.22, "DD-RSH-CAM": 1.21}, {"member": "Rh", "note": "It is (+1/−1) in DD-RSH-CAM. It was also given starting structures that our other runs suggested, which other members may have lacked.", "r²SCAN+rVV10": 0.79, "HSE06": 0.63, "DD-RSH-CAM": 0.55}, {"member": "Pd", "note": "It was also given starting structures that our other runs suggested, which other members may have lacked.", "r²SCAN+rVV10": 0.71, "HSE06": 0.69, "DD-RSH-CAM": 0.73}, {"member": "Ag", "note": "A spread carrier makes it less sure in DD-RSH-CAM. It isn't settled in r²SCAN+rVV10.", "HSE06": 0.32, "DD-RSH-CAM": 0.39}, {"member": "Cd", "note": "A hydrogen-like model gives it in each method. It was also given starting structures that our other runs suggested, which other members may have lacked.", "r²SCAN+rVV10": 0.04, "HSE06": 0.04, "DD-RSH-CAM": 0.04}, {"member": "Sn", "note": "None was found in each method."}, {"member": "Sb", "note": "None was found in each method."}, {"member": "Ba", "r²SCAN+rVV10": 0.72, "HSE06": 0.59, "DD-RSH-CAM": 0.7}, {"member": "Ce", "note": "None was found in each method."}, {"member": "Gd", "note": "None was found in each method. Its 4f electrons are held in the core."}, {"member": "Er", "note": "None was found in each method. Its 4f electrons are held in the core."}, {"member": "Hf", "note": "None was found in each method."}, {"member": "Ta", "note": "None was found in each method."}, {"member": "W", "note": "None was found in each method."}, {"member": "Re", "note": "None was found in each method."}, {"member": "Ir", "r²SCAN+rVV10": 1.08, "HSE06": 1.08, "DD-RSH-CAM": 1.13}, {"member": "Pt", "r²SCAN+rVV10": 0.87, "HSE06": 0.79, "DD-RSH-CAM": 0.84}, {"member": "Au", "r²SCAN+rVV10": 0.55, "HSE06": 0.46, "DD-RSH-CAM": 0.52}, {"member": "Pb", "note": "None is counted, though there may be one, in each method."}, {"member": "Bi", "note": "None is counted, though there may be one, in each method."}], "agreement": {"margin": 0.05, "all methods": {"on_each_member's_sign": {"agree": 19, "disagree": 0, "too_close_to_tell": 4}, "on_each_pair's_order": {"agree": 206, "disagree": 9, "too_close_to_tell": 29}}, "r²SCAN+rVV10 against HSE06": {"on_each_member's_sign": {"agree": 16, "disagree": 0, "too_close_to_tell": 4}, "on_each_pair's_order": {"agree": 164, "disagree": 3, "too_close_to_tell": 23}, "mean_difference": 0.0765, "mean_absolute_difference_as_percent_of_the_mean_size": 19.7, "mean_absolute_difference_in_changes_between_members_as_percent_of_their_mean_size": 28.7}, "DD-RSH-CAM against HSE06": {"on_each_member's_sign": {"agree": 16, "disagree": 0, "too_close_to_tell": 4}, "on_each_pair's_order": {"agree": 165, "disagree": 4, "too_close_to_tell": 21}, "mean_difference": 0.0325, "mean_absolute_difference_as_percent_of_the_mean_size": 12.2, "mean_absolute_difference_in_changes_between_members_as_percent_of_their_mean_size": 17.6}}}, {"quantity": "formation energy from the elements at 0 K, with the Fermi level in mid-gap, in eV", "methods_and_checks": ["The guest comes from its element at 0 K, and any atom that it replaces returns to its own, so no compound limits their chemical potentials. The Fermi level is in the middle of HSE06's gap, and each method has its own lowest charge there. The elements have r²SCAN's structures and magnetic orders in each method, but for weak moments and moves worth under 0.05 eV, and any change that r²SCAN found in a larger supercell is added in each. Unless it's noted otherwise, the r²SCAN and rev-vdW-DF2 values are VASP's, shifted by our DFT code's difference from it on single points in r²SCAN. The HSE06 value comes from the same code and supercells as its levels, with no dispersion forces. The rev-vdW-DF2 value comes from single points in VASP on r²SCAN's structures and spins, at each charge within 0.5 eV of the lowest in r²SCAN. HSE06's and rev-vdW-DF2's formation energies haven't been checked against measurements."], "members": [{"member": "Li", "r²SCAN+rVV10": 1.22, "HSE06": 1.27, "rev-vdW-DF2": 0.7}, {"member": "Be", "r²SCAN+rVV10": 0.59, "HSE06": 0.56, "rev-vdW-DF2": 0.06}, {"member": "B", "r²SCAN+rVV10": 1.76, "HSE06": 1.75, "rev-vdW-DF2": 1.13}, {"member": "C", "r²SCAN+rVV10": 4.82, "HSE06": 4.85, "rev-vdW-DF2": 3.95}, {"member": "Na", "note": "The charge in mid-gap is −1 in r²SCAN+rVV10, −2 in HSE06. It was also given starting structures that our other runs suggested, which other members may have lacked.", "r²SCAN+rVV10": 2.16, "HSE06": 2.32}, {"member": "Mg", "r²SCAN+rVV10": -0.17, "HSE06": -0.13, "rev-vdW-DF2": -0.42}, {"member": "Al", "r²SCAN+rVV10": -0.65, "HSE06": -0.72, "rev-vdW-DF2": -0.92}, {"member": "Si", "r²SCAN+rVV10": 0.49, "HSE06": 0.42, "rev-vdW-DF2": 0.16}, {"member": "K", "r²SCAN+rVV10": 2.92, "HSE06": 3.33}, {"member": "Ca", "r²SCAN+rVV10": -0.25, "HSE06": -0.13, "rev-vdW-DF2": -0.38}, {"member": "Sc", "note": "HSE06's value rests on elemental Sc, and a hybrid is poorly suited to a metal with partly filled d bands.", "r²SCAN+rVV10": -1.38, "HSE06": -1.46, "rev-vdW-DF2": -1.37}, {"member": "Ti", "note": "The charge in mid-gap is +1 in r²SCAN+rVV10, 0 in HSE06, +1 in rev-vdW-DF2. HSE06's value rests on elemental Ti, and a hybrid is poorly suited to a metal with partly filled d bands.", "r²SCAN+rVV10": -0.27, "HSE06": -0.39, "rev-vdW-DF2": -0.36}, {"member": "V", "note": "HSE06's value rests on elemental V, and a hybrid is poorly suited to a metal with partly filled d bands.", "r²SCAN+rVV10": 0.33, "HSE06": -0.31, "rev-vdW-DF2": 0.53}, {"member": "Cr", "note": "HSE06's value rests on elemental Cr, and a hybrid is poorly suited to a magnetic metal.", "r²SCAN+rVV10": 1.23, "HSE06": 1.12, "rev-vdW-DF2": 1.17}, {"member": "Mn", "note": "HSE06's value rests on elemental Mn, and a hybrid is poorly suited to a magnetic metal.", "r²SCAN+rVV10": 0.39, "HSE06": -0.25, "rev-vdW-DF2": 0.7}, {"member": "Fe", "note": "The charge in mid-gap is 0 in r²SCAN+rVV10, −1 in HSE06, 0 in rev-vdW-DF2. HSE06's value rests on elemental Fe, and a hybrid is poorly suited to a magnetic metal.", "r²SCAN+rVV10": 1.38, "HSE06": 0.81, "rev-vdW-DF2": 1.29}, {"member": "Co", "note": "HSE06's value rests on elemental Co, and a hybrid is poorly suited to a magnetic metal.", "r²SCAN+rVV10": 1.36, "HSE06": 0.51, "rev-vdW-DF2": 1.32}, {"member": "Ni", "note": "HSE06's value rests on elemental Ni, and a hybrid is poorly suited to a magnetic metal.", "r²SCAN+rVV10": 1.66, "HSE06": 1.13, "rev-vdW-DF2": 1.35}, {"member": "Cu", "note": "The charge in mid-gap is −1 in r²SCAN+rVV10, −2 in HSE06, −1 in rev-vdW-DF2.", "r²SCAN+rVV10": 1.97, "HSE06": 1.99, "rev-vdW-DF2": 1.37}, {"member": "Zn", "r²SCAN+rVV10": 0.45, "HSE06": 0.38, "rev-vdW-DF2": 0.12}, {"member": "Ga", "r²SCAN+rVV10": -0.15, "HSE06": -0.25, "rev-vdW-DF2": -0.38}, {"member": "Ge", "r²SCAN+rVV10": 0.81, "HSE06": 0.7, "rev-vdW-DF2": 0.47}, {"member": "As", "r²SCAN+rVV10": 2.23, "HSE06": 2.21, "rev-vdW-DF2": 1.77}, {"member": "Sr", "r²SCAN+rVV10": 0.33, "HSE06": 0.41, "rev-vdW-DF2": 0.18}, {"member": "Y", "note": "HSE06's value rests on elemental Y, and a hybrid is poorly suited to a metal with partly filled d bands.", "r²SCAN+rVV10": -1.35, "HSE06": -1.38, "rev-vdW-DF2": -1.25}, {"member": "Zr", "note": "HSE06's value rests on elemental Zr, and a hybrid is poorly suited to a metal with partly filled d bands.", "r²SCAN+rVV10": -0.67, "HSE06": -0.65, "rev-vdW-DF2": -0.59}, {"member": "Nb", "note": "The charge in mid-gap is 0 in r²SCAN+rVV10, 0 in HSE06, +1 in rev-vdW-DF2. HSE06's value rests on elemental Nb, and a hybrid is poorly suited to a metal with partly filled d bands.", "r²SCAN+rVV10": 0.99, "HSE06": 0.89, "rev-vdW-DF2": 1.05}, {"member": "Mo", "note": "HSE06's value rests on elemental Mo, and a hybrid is poorly suited to a metal with partly filled d bands.", "r²SCAN+rVV10": 1.75, "HSE06": 1.74, "rev-vdW-DF2": 1.75}, {"member": "Ru", "note": "HSE06's value rests on elemental Ru, and a hybrid is poorly suited to a metal with partly filled d bands. It was also given starting structures that our other runs suggested, which other members may have lacked.", "r²SCAN+rVV10": 1.75, "HSE06": 1.54, "rev-vdW-DF2": 1.44}, {"member": "Rh", "note": "The charge in mid-gap is 0 in r²SCAN+rVV10, −1 in HSE06, 0 in rev-vdW-DF2. HSE06's value rests on elemental Rh, and a hybrid is poorly suited to a metal with partly filled d bands. It was also given starting structures that our other runs suggested, which other members may have lacked.", "r²SCAN+rVV10": 1.86, "HSE06": 1.52, "rev-vdW-DF2": 1.38}, {"member": "Pd", "note": "The charge in mid-gap is 0 in r²SCAN+rVV10, −1 in HSE06, 0 in rev-vdW-DF2. HSE06's value rests on elemental Pd, and a hybrid is poorly suited to a metal with partly filled d bands. It was also given starting structures that our other runs suggested, which other members may have lacked.", "r²SCAN+rVV10": 2.16, "HSE06": 1.94, "rev-vdW-DF2": 1.58}, {"member": "Ag", "r²SCAN+rVV10": 2.45, "HSE06": 2.5}, {"member": "Cd", "note": "It was also given starting structures that our other runs suggested, which other members may have lacked.", "r²SCAN+rVV10": 0.84, "HSE06": 0.81, "rev-vdW-DF2": 0.63}, {"member": "Sn", "r²SCAN+rVV10": 0.5, "HSE06": 0.46, "rev-vdW-DF2": 0.34}, {"member": "Sb", "note": "The charge in mid-gap is +2 in r²SCAN+rVV10, +2 in HSE06, +1 in rev-vdW-DF2.", "r²SCAN+rVV10": 2.01, "HSE06": 1.91, "rev-vdW-DF2": 1.75}, {"member": "Ba", "note": "The charge in mid-gap is 0 in r²SCAN+rVV10, −1 in HSE06, −1 in rev-vdW-DF2.", "r²SCAN+rVV10": 0.91, "HSE06": 1.14, "rev-vdW-DF2": 0.65}, {"member": "Ce", "note": "HSE06's value rests on elemental Ce, and a hybrid is poorly suited to a metal with partly filled d bands.", "r²SCAN+rVV10": -0.71, "HSE06": -1.64, "rev-vdW-DF2": -0.26}, {"member": "Gd", "note": "The 4f electrons of Gd are held in the core, in the metal too, which may move all these values alike by some tenths of an eV. Its 4f electrons are held in the core.", "r²SCAN+rVV10": -1.23, "HSE06": -1.24, "rev-vdW-DF2": -1.05}, {"member": "Er", "note": "The 4f electrons of Er are held in the core, in the metal too, which may move all these values alike by some tenths of an eV. Its 4f electrons are held in the core.", "r²SCAN+rVV10": -1.33, "HSE06": -1.33, "rev-vdW-DF2": -1.17}, {"member": "Hf", "note": "HSE06's value rests on elemental Hf, and a hybrid is poorly suited to a metal with partly filled d bands.", "r²SCAN+rVV10": -0.6, "HSE06": -0.62, "rev-vdW-DF2": -0.55}, {"member": "Ta", "note": "HSE06's value rests on elemental Ta, and a hybrid is poorly suited to a metal with partly filled d bands.", "r²SCAN+rVV10": 1.28, "HSE06": 1.22, "rev-vdW-DF2": 1.25}, {"member": "W", "note": "HSE06's value rests on elemental W, and a hybrid is poorly suited to a metal with partly filled d bands.", "r²SCAN+rVV10": 2.36, "HSE06": 2.4, "rev-vdW-DF2": 2.25}, {"member": "Re", "note": "HSE06's value rests on elemental Re, and a hybrid is poorly suited to a metal with partly filled d bands.", "r²SCAN+rVV10": 2.4, "HSE06": 2.33, "rev-vdW-DF2": 2.11}, {"member": "Ir", "note": "The charge in mid-gap is +1 in r²SCAN+rVV10, +1 in HSE06, 0 in rev-vdW-DF2. HSE06's value rests on elemental Ir, and a hybrid is poorly suited to a metal with partly filled d bands.", "r²SCAN+rVV10": 2.0, "HSE06": 1.93, "rev-vdW-DF2": 1.61}, {"member": "Pt", "note": "HSE06's value rests on elemental Pt, and a hybrid is poorly suited to a metal with partly filled d bands.", "r²SCAN+rVV10": 1.86, "HSE06": 1.78, "rev-vdW-DF2": 1.38}, {"member": "Au", "r²SCAN+rVV10": 2.29, "HSE06": 2.3, "rev-vdW-DF2": 1.81}, {"member": "Pb", "r²SCAN+rVV10": 1.3, "rev-vdW-DF2": 1.22}, {"member": "Bi", "note": "The charge in mid-gap is +1 in r²SCAN+rVV10, +1 in HSE06, 0 in rev-vdW-DF2.", "r²SCAN+rVV10": 2.06, "HSE06": 2.1, "rev-vdW-DF2": 1.81}], "agreement": {"margin": 0.1, "all methods": {"on_each_member's_sign": {"agree": 45, "disagree": 2, "too_close_to_tell": 1}, "on_each_pair's_order": {"agree": 960, "disagree": 51, "too_close_to_tell": 114}}, "HSE06 against r²SCAN+rVV10": {"on_each_member's_sign": {"agree": 45, "disagree": 2}, "on_each_pair's_order": {"agree": 976, "disagree": 19, "too_close_to_tell": 86}, "mean_difference": -0.107, "mean_absolute_difference_as_percent_of_the_mean_size": 11.9, "mean_absolute_difference_in_changes_between_members_as_percent_of_their_mean_size": 16.9}, "rev-vdW-DF2 against r²SCAN+rVV10": {"on_each_member's_sign": {"agree": 44, "disagree": 0, "too_close_to_tell": 1}, "on_each_pair's_order": {"agree": 868, "disagree": 22, "too_close_to_tell": 100}, "mean_difference": -0.2, "mean_absolute_difference_as_percent_of_the_mean_size": 21.0, "mean_absolute_difference_in_changes_between_members_as_percent_of_their_mean_size": 21.6}}}, {"quantity": "its charge with the Fermi level in mid-gap", "methods_and_checks": ["Each member is one guest atom in a supercell at one k-point, corrected for the cell's size, and usually by a larger cell in r²SCAN, which in narrow gaps has four. With VASP its structures were searched for in PBEsol and relaxed in r²SCAN, with rVV10 where that is named. The hybrids HSE06 and DD-RSH-CAM, in our DFT code, start mainly from those and from each other's, and r²SCAN's levels are set against HSE06's band edges, so the three aren't independent. Spin–orbit coupling is left out. Where an element has several sites, members may be on different ones. A value that isn't settled is left out, and the members' own records have further doubts. On 104 measured levels r²SCAN was 14% of the gap off on average, which passed our mark. It missed on 3d metals on a site and in Ge. On 105 measured levels HSE06 was 13% of the gap off on average, which passed our mark. It missed on 3d metals on a site, on interstitials and in Ge. On 98 measured levels DD-RSH-CAM was 16% of the gap off on average, which passed our mark. It missed on 3d metals on a site, on interstitials, in Ge, on single acceptors, on interstitial hydrogen and on 3d metals. The tests of the method as it's run here weren't blind: the calculation, and our rules for which values count, were refined after results on those cases had been seen, though nothing was fitted to them. In earlier blind tests against measurement, all three passed our mark on hydrogen and missed it on single donors, and r²SCAN passed it on 3d metals and missed it on single acceptors. In the tallies, a charge of 0 or two equal charges count as too close to tell."], "members": [{"member": "Li", "r²SCAN+rVV10": -2.0, "HSE06": -2.0, "DD-RSH-CAM": -2.0}, {"member": "Be", "r²SCAN+rVV10": -1.0, "HSE06": -1.0, "DD-RSH-CAM": -1.0}, {"member": "B", "r²SCAN+rVV10": 0.0, "HSE06": 0.0, "DD-RSH-CAM": 0.0}, {"member": "C", "r²SCAN+rVV10": 1.0, "HSE06": 1.0, "DD-RSH-CAM": 1.0}, {"member": "Na", "note": "It was also given starting structures that our other runs suggested, which other members may have lacked.", "r²SCAN+rVV10": -1.0, "HSE06": -2.0, "DD-RSH-CAM": -2.0}, {"member": "Mg", "r²SCAN+rVV10": -1.0, "HSE06": -1.0, "DD-RSH-CAM": -1.0}, {"member": "Al", "r²SCAN+rVV10": 0.0, "HSE06": 0.0, "DD-RSH-CAM": 0.0}, {"member": "Si", "r²SCAN+rVV10": 1.0, "HSE06": 1.0, "DD-RSH-CAM": 1.0}, {"member": "K", "r²SCAN+rVV10": -1.0, "HSE06": -1.0, "DD-RSH-CAM": 0.0}, {"member": "Ca", "r²SCAN+rVV10": -1.0, "HSE06": -1.0, "DD-RSH-CAM": -1.0}, {"member": "Sc", "r²SCAN+rVV10": 0.0, "HSE06": 0.0, "DD-RSH-CAM": 0.0}, {"member": "Ti", "r²SCAN+rVV10": 1.0, "HSE06": 0.0, "DD-RSH-CAM": 0.0}, {"member": "V", "r²SCAN+rVV10": 0.0, "HSE06": 0.0, "DD-RSH-CAM": 0.0}, {"member": "Cr", "r²SCAN+rVV10": 0.0, "HSE06": 0.0}, {"member": "Mn", "r²SCAN+rVV10": -1.0, "HSE06": -1.0, "DD-RSH-CAM": -1.0}, {"member": "Fe", "r²SCAN+rVV10": 0.0, "HSE06": -1.0, "DD-RSH-CAM": -1.0}, {"member": "Co", "r²SCAN+rVV10": -1.0, "HSE06": -1.0}, {"member": "Ni", "r²SCAN+rVV10": -1.0, "HSE06": -1.0}, {"member": "Cu", "r²SCAN+rVV10": -1.0, "HSE06": -2.0}, {"member": "Zn", "r²SCAN+rVV10": -1.0, "HSE06": -1.0, "DD-RSH-CAM": -1.0}, {"member": "Ga", "r²SCAN+rVV10": 0.0, "HSE06": 0.0, "DD-RSH-CAM": 0.0}, {"member": "Ge", "r²SCAN+rVV10": 1.0, "HSE06": 1.0, "DD-RSH-CAM": 1.0}, {"member": "As", "r²SCAN+rVV10": 1.0, "HSE06": 1.0, "DD-RSH-CAM": 1.0}, {"member": "Sr", "r²SCAN+rVV10": -1.0, "HSE06": -1.0, "DD-RSH-CAM": -1.0}, {"member": "Y", "r²SCAN+rVV10": 0.0, "HSE06": 0.0, "DD-RSH-CAM": 0.0}, {"member": "Zr", "r²SCAN+rVV10": 1.0, "HSE06": 1.0, "DD-RSH-CAM": 1.0}, {"member": "Nb", "r²SCAN+rVV10": 0.0, "HSE06": 0.0, "DD-RSH-CAM": 0.0}, {"member": "Mo", "r²SCAN+rVV10": 1.0, "HSE06": 1.0, "DD-RSH-CAM": 1.0}, {"member": "Ru", "note": "It was also given starting structures that our other runs suggested, which other members may have lacked.", "r²SCAN+rVV10": 1.0, "HSE06": 1.0, "DD-RSH-CAM": 1.0}, {"member": "Rh", "note": "It was also given starting structures that our other runs suggested, which other members may have lacked.", "r²SCAN+rVV10": 0.0, "HSE06": -1.0, "DD-RSH-CAM": -1.0}, {"member": "Pd", "note": "It was also given starting structures that our other runs suggested, which other members may have lacked.", "r²SCAN+rVV10": 0.0, "HSE06": -1.0, "DD-RSH-CAM": 0.0}, {"member": "Ag", "r²SCAN+rVV10": -1.0, "HSE06": -1.0, "DD-RSH-CAM": -1.0}, {"member": "Cd", "note": "It was also given starting structures that our other runs suggested, which other members may have lacked.", "r²SCAN+rVV10": -1.0, "HSE06": -1.0, "DD-RSH-CAM": -1.0}, {"member": "Sn", "r²SCAN+rVV10": 1.0, "HSE06": 1.0, "DD-RSH-CAM": 1.0}, {"member": "Sb", "r²SCAN+rVV10": 2.0, "HSE06": 2.0, "DD-RSH-CAM": 2.0}, {"member": "Ba", "r²SCAN+rVV10": 0.0, "HSE06": -1.0, "DD-RSH-CAM": -1.0}, {"member": "Ce", "r²SCAN+rVV10": 0.0, "HSE06": 0.0, "DD-RSH-CAM": 0.0}, {"member": "Gd", "note": "Its 4f electrons are held in the core.", "r²SCAN+rVV10": 0.0, "HSE06": 0.0, "DD-RSH-CAM": 0.0}, {"member": "Er", "note": "Its 4f electrons are held in the core.", "r²SCAN+rVV10": 0.0, "HSE06": 0.0, "DD-RSH-CAM": 0.0}, {"member": "Hf", "r²SCAN+rVV10": 1.0, "HSE06": 1.0, "DD-RSH-CAM": 1.0}, {"member": "Ta", "r²SCAN+rVV10": 1.0, "HSE06": 1.0, "DD-RSH-CAM": 1.0}, {"member": "W", "r²SCAN+rVV10": 1.0, "HSE06": 1.0, "DD-RSH-CAM": 1.0}, {"member": "Re", "r²SCAN+rVV10": 0.0, "HSE06": 0.0, "DD-RSH-CAM": 0.0}, {"member": "Ir", "r²SCAN+rVV10": 1.0, "HSE06": 1.0, "DD-RSH-CAM": 1.0}, {"member": "Pt", "r²SCAN+rVV10": 0.0, "HSE06": 0.0, "DD-RSH-CAM": 0.0}, {"member": "Au", "r²SCAN+rVV10": -1.0, "HSE06": -1.0, "DD-RSH-CAM": -1.0}, {"member": "Pb", "r²SCAN+rVV10": 1.0}, {"member": "Bi", "r²SCAN+rVV10": 1.0, "HSE06": 1.0, "DD-RSH-CAM": 1.0}], "agreement": {"all methods": {"on_each_member's_sign": {"agree": 28, "disagree": 0, "too_close_to_tell": 19}, "on_each_pair's_order": {"agree": 686, "disagree": 3, "too_close_to_tell": 392}}, "HSE06 against r²SCAN+rVV10": {"on_each_member's_sign": {"agree": 29, "disagree": 0, "too_close_to_tell": 18}, "on_each_pair's_order": {"agree": 700, "disagree": 0, "too_close_to_tell": 381}, "mean_difference": -0.149, "mean_absolute_difference_as_percent_of_the_mean_size": 21.9, "mean_absolute_difference_in_changes_between_members_as_percent_of_their_mean_size": 26.6}, "DD-RSH-CAM against r²SCAN+rVV10": {"on_each_member's_sign": {"agree": 25, "disagree": 0, "too_close_to_tell": 18}, "on_each_pair's_order": {"agree": 579, "disagree": 3, "too_close_to_tell": 321}, "mean_difference": -0.093, "mean_absolute_difference_as_percent_of_the_mean_size": 20.7, "mean_absolute_difference_in_changes_between_members_as_percent_of_their_mean_size": 26.5}}}, {"quantity": "the distance from the guest to its nearest atom at that charge, in Å", "methods_and_checks": ["It is VASP's, in the first supercell, after a search in PBEsol, and wasn't checked against measurement. Each functional relaxes from the last one's structure, and stops once it's predicted to gain under 8 meV more (16 in r²SCAN, after its first step), so distances may be a few hundredths of an Å off its own minimum, or still the last one's."], "members": [{"member": "Li", "r²SCAN+rVV10": 2.39}, {"member": "Be", "r²SCAN+rVV10": 2.26}, {"member": "B", "r²SCAN+rVV10": 2.1}, {"member": "C", "r²SCAN+rVV10": 1.99}, {"member": "Na", "note": "It was also given starting structures that our other runs suggested, which other members may have lacked.", "r²SCAN+rVV10": 2.63}, {"member": "Mg", "r²SCAN+rVV10": 2.49}, {"member": "Al", "r²SCAN+rVV10": 2.39}, {"member": "Si", "r²SCAN+rVV10": 2.31}, {"member": "K", "r²SCAN+rVV10": 2.79}, {"member": "Ca", "r²SCAN+rVV10": 2.68}, {"member": "Sc", "r²SCAN+rVV10": 2.55}, {"member": "Ti", "r²SCAN+rVV10": 2.42}, {"member": "V", "r²SCAN+rVV10": 2.4}, {"member": "Cr", "r²SCAN+rVV10": 2.37}, {"member": "Mn", "r²SCAN+rVV10": 2.43}, {"member": "Fe", "r²SCAN+rVV10": 2.34}, {"member": "Co", "r²SCAN+rVV10": 2.33}, {"member": "Ni", "r²SCAN+rVV10": 2.29}, {"member": "Cu", "r²SCAN+rVV10": 2.29}, {"member": "Zn", "r²SCAN+rVV10": 2.39}, {"member": "Ga", "r²SCAN+rVV10": 2.4}, {"member": "Ge", "r²SCAN+rVV10": 2.39}, {"member": "As", "r²SCAN+rVV10": 2.43}, {"member": "Sr", "r²SCAN+rVV10": 2.8}, {"member": "Y", "r²SCAN+rVV10": 2.67}, {"member": "Zr", "r²SCAN+rVV10": 2.55}, {"member": "Nb", "r²SCAN+rVV10": 2.47}, {"member": "Mo", "r²SCAN+rVV10": 2.39}, {"member": "Ru", "note": "It was also given starting structures that our other runs suggested, which other members may have lacked.", "r²SCAN+rVV10": 2.29}, {"member": "Rh", "note": "It was also given starting structures that our other runs suggested, which other members may have lacked.", "r²SCAN+rVV10": 2.29}, {"member": "Pd", "note": "It was also given starting structures that our other runs suggested, which other members may have lacked.", "r²SCAN+rVV10": 2.36}, {"member": "Ag", "r²SCAN+rVV10": 2.46}, {"member": "Cd", "note": "It was also given starting structures that our other runs suggested, which other members may have lacked.", "r²SCAN+rVV10": 2.54}, {"member": "Sn", "r²SCAN+rVV10": 2.53}, {"member": "Sb", "r²SCAN+rVV10": 2.53}, {"member": "Ba", "r²SCAN+rVV10": 2.9}, {"member": "Ce", "r²SCAN+rVV10": 2.72}, {"member": "Gd", "note": "Its 4f electrons are held in the core.", "r²SCAN+rVV10": 2.68}, {"member": "Er", "note": "Its 4f electrons are held in the core.", "r²SCAN+rVV10": 2.64}, {"member": "Hf", "r²SCAN+rVV10": 2.52}, {"member": "Ta", "r²SCAN+rVV10": 2.44}, {"member": "W", "r²SCAN+rVV10": 2.38}, {"member": "Re", "r²SCAN+rVV10": 2.31}, {"member": "Ir", "r²SCAN+rVV10": 2.3}, {"member": "Pt", "r²SCAN+rVV10": 2.34}, {"member": "Au", "r²SCAN+rVV10": 2.42}, {"member": "Pb", "r²SCAN+rVV10": 2.61}, {"member": "Bi", "r²SCAN+rVV10": 2.69}]}]}